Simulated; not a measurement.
{"series": "Hf0.5Zr0.5O2 with 2 Y on cation sites and 1 anion vacancy, in a cell of 32 formula units, as a (111) film", "what_changes": "the strain", "about": "These values are gathered from the members' own records, and the series may have further members that aren't given here. A pair of members is compared in the methods that have both. The methods disagree on it if two put it in opposite orders, each by more than any stated margin, and it's otherwise too close to tell if one is within that margin. Signs are counted likewise. A percentage is null where the mean size is within the margin. Agreement between methods doesn't show that they're right.", "quantities": [{"quantity": "the monoclinic (P2₁/c) phase's energy over that of the polar phase in the film's named orientation, in meV per formula unit"}, {"quantity": "the tetragonal (P4₂/nmc) phase's energy over that of the polar phase in the film's named orientation, in meV per formula unit"}, {"quantity": "the best-oriented polar phase's energy over that of the polar phase in the film's named orientation, in meV per formula unit"}, {"quantity": "the polar phase's gap, in eV", "methods_and_checks": ["DFT, from structures that the learned potential PET-MAD proposed. Each semilocal functional has its own relaxations, and any other method is a single point on those of r²SCAN+rVV10. A film is a bulk cell, strained from its own composition's stress-free polar phase. The gap counts a defect's level. The nearest checks against measurements follow. The HSE06 gap, against a film of Hf0.5Zr0.5O2: 6% too high on 1 value (mark 10%). This met our marks."], "agreement": {"margin": 0.03, "all methods": {"on_each_pair's_order": {"agree": 9, "disagree": 0, "too_close_to_tell": 12}}, "r²SCAN against r²SCAN+rVV10": {"on_each_pair's_order": {"agree": 9, "disagree": 0, "too_close_to_tell": 12}, "mean_difference": 0.0757, "mean_absolute_difference_as_percent_of_the_mean_size": 2.0}, "PBEsol against r²SCAN+rVV10": {"on_each_pair's_order": {"agree": 11, "disagree": 0, "too_close_to_tell": 10}, "mean_difference": -0.4, "mean_absolute_difference_as_percent_of_the_mean_size": 10.5}, "LDA against r²SCAN+rVV10": {"on_each_pair's_order": {"agree": 11, "disagree": 0, "too_close_to_tell": 10}, "mean_difference": -0.437, "mean_absolute_difference_as_percent_of_the_mean_size": 11.5}, "HSE06 against r²SCAN+rVV10": {"on_each_pair's_order": {"agree": 11, "disagree": 0, "too_close_to_tell": 10}, "mean_difference": 1.11, "mean_absolute_difference_as_percent_of_the_mean_size": 29.2}}}, {"quantity": "the barrier to uniform reversal by the tetragonal structure, in meV per formula unit"}, {"quantity": "the barrier to uniform reversal across the cation planes, in meV per formula unit"}, {"quantity": "the barrier on the lowest free path found, in meV per formula unit"}, {"quantity": "the polarisation that reverses by the tetragonal structure, in μC/cm²", "methods_and_checks": ["DFT, from structures that the learned potential PET-MAD proposed. Each semilocal functional has its own relaxations, and any other method is a single point on those of r²SCAN+rVV10. A film is a bulk cell, strained from its own composition's stress-free polar phase. The nearest checks against measurements follow, for r²SCAN+rVV10. The polarisation by the tetragonal route, against spontaneous ones inferred from Y-doped HfO2 films: 12% off on 3 values (mark 20%). This met our marks. That polarisation, against √3 times the remanent one of (111) HfO2 films with Ce, Y or Zr: 2.1 times as large on 5 values (mark 20%); the changes are 46% off; 2 of 2 go the right way. This missed our marks. A remanent value counts only the part of a film that is polar and switches."], "agreement": {"margin": 0.3, "all methods": {"on_each_pair's_order": {"agree": 20, "disagree": 0, "too_close_to_tell": 1}}, "r²SCAN against r²SCAN+rVV10": {"on_each_pair's_order": {"agree": 20, "disagree": 0, "too_close_to_tell": 1}, "mean_difference": -2.1, "mean_absolute_difference_as_percent_of_the_mean_size": 4.4}, "PBEsol against r²SCAN+rVV10": {"on_each_pair's_order": {"agree": 20, "disagree": 0, "too_close_to_tell": 1}, "mean_difference": 0.5}, "LDA against r²SCAN+rVV10": {"on_each_pair's_order": {"agree": 20, "disagree": 0, "too_close_to_tell": 1}, "mean_difference": 2.44, "mean_absolute_difference_as_percent_of_the_mean_size": 5.2}}}, {"quantity": "the polarisation that reverses across the cation planes, in μC/cm²", "methods_and_checks": ["DFT, from structures that the learned potential PET-MAD proposed. Each semilocal functional has its own relaxations, and any other method is a single point on those of r²SCAN+rVV10. A film is a bulk cell, strained from its own composition's stress-free polar phase. The nearest checks against measurements follow, for r²SCAN+rVV10. The polarisation by the tetragonal route, against spontaneous ones inferred from Y-doped HfO2 films: 12% off on 3 values (mark 20%). This met our marks. That polarisation, against √3 times the remanent one of (111) HfO2 films with Ce, Y or Zr: 2.1 times as large on 5 values (mark 20%); the changes are 46% off; 2 of 2 go the right way. This missed our marks. A remanent value counts only the part of a film that is polar and switches."], "agreement": {"margin": 0.3, "all methods": {"on_each_pair's_order": {"agree": 17, "disagree": 1, "too_close_to_tell": 3}}, "r²SCAN against r²SCAN+rVV10": {"on_each_pair's_order": {"agree": 18, "disagree": 1, "too_close_to_tell": 2}, "mean_difference": 1.56, "mean_absolute_difference_as_percent_of_the_mean_size": 2.3}, "PBEsol against r²SCAN+rVV10": {"on_each_pair's_order": {"agree": 17, "disagree": 1, "too_close_to_tell": 3}, "mean_difference": 0.0429, "mean_absolute_difference_as_percent_of_the_mean_size": 0.4}, "LDA against r²SCAN+rVV10": {"on_each_pair's_order": {"agree": 17, "disagree": 1, "too_close_to_tell": 3}, "mean_difference": -0.0714}}}]}